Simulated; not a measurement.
{"material": "TiN(001) on NiSi(011) (MnP structure)", "family": "metal films on silicides and a germanide", "design": {"metal": "TiN(001)", "substrate": "NiSi(011)"}, "interface": "TiN(001) on NiSi(011) (MnP structure)", "metal_structure": "rock salt", "model": "A clean film on a clean face, at 0 K. It is strained to a common cell with at least six of its atoms to a layer, and never to a smaller one or a multiple of that, even where the two lattices match, so it usually meets the face at many different sites. The work of adhesion is the work to part them, or twice the metal's surface energy if that is less. The contact angle follows from it by the Young–Dupré equation.", "method": "r²SCAN+rVV10 with PAW at 450 eV, in the DFT code. The learned potential PET-MAD searched for the face's reconstruction and the film's placing, and DFT relaxed the lowest that it found, with the ceramic's lower half held and the film's outer layers rigid. There is no dipole correction. Each material's crystal and surface energy, and an insulator's band edges, were calculated once beforehand, and aren't among this design's timed runs.", "check_against_measurements": {"summary": "No measurement of wetting was found for these crystals, so the values are unchecked. On insulating oxides and halides, the same method's changes were 0.73 J/m² off, against 0.84 for predicting none.", "properties": {}}, "warnings": ["The film is perfectly ordered, and none of its elements is let gather at a face. Its contact angle is only formal."], "work_of_adhesion_J_per_m2": 1.65, "work_to_part_J_per_m2": 1.65, "work_to_part_before_sides_relax_J_per_m2": 2.24, "work_to_part_by_PET_MAD_J_per_m2": 0.95, "given_back_as_sides_relax_J_per_m2": {"film": 0.43, "ceramic": 0.16}, "contact_angle_degrees": 94, "metal_surface_energy_J_per_m2": 1.78, "ceramic_surface_energy_mean_of_both_faces_J_per_m2": 1.97, "first_layer_above_highest_ceramic_atom_angstrom": 1.93, "first_layer_to_nearest_ceramic_atom": {"N–Si": {"least_angstrom": 1.86, "mean_angstrom": 2.75, "film_atoms": 15, "film_atoms_near_the_least": 4, "near_means_within_angstrom": 0.35}, "N–Ni": {"least_angstrom": 2.7, "mean_angstrom": 3.23, "film_atoms": 15, "film_atoms_near_the_least": 2, "near_means_within_angstrom": 0.35}, "Ti–Si": {"least_angstrom": 2.51, "mean_angstrom": 2.8, "film_atoms": 15, "film_atoms_near_the_least": 9, "near_means_within_angstrom": 0.35}, "Ti–Ni": {"least_angstrom": 2.92, "mean_angstrom": 3.24, "film_atoms": 15, "film_atoms_near_the_least": 9, "near_means_within_angstrom": 0.35}}, "in_the_top_angstrom_of_a_cell_of_the_bare_face": "2 Si and 4 Ni", "area_angstrom2": 132.3, "film_principal_strains": [0.0192, -0.0308], "angle_as_laid_between_film_shortest_in_plane_bond_and_face_shortest_repeat_degrees": 17.6, "k_mesh": [4, 2, 1], "crystals": ["NiSi is indexed in Pnma, with a = 5.106 Å, b = 3.337 Å, c = 5.549 Å, as DFT relaxed it. It started from the Crystallography Open Database's entry 2300558, which PET-MAD relaxed first."], "structure_relaxed_by_PET_MAD": {"cell_angstrom": [[0.0, 6.475, 0.0], [-20.426, 0.0, 0.0], [0.0, 0.0, 26.914]], "elements": ["Si", "Si", "Si", "Si", "Si", "Si", "Si", "Si", "Ni", "Ni", "Ni", "Ni", "Ni", "Ni", "Ni", "Ni", "Ni", "Ni", "Ni", "Ni", "Ni", "Ni", "Ni", "Ni", "Si", "Si", "Si", "Si", "Si", "Si", "Si", "Si", "Si", "Si", "Si", "Si", "Si", "Si", "Si", "Si", "Ni", "Ni", "Ni", "Ni", "Ni", "Ni", "Ni", "Ni", "Ni", "Ni", "Ni", "Ni", "Ni", "Ni", "Ni", "Ni", "Si", "Si", "Si", "Si", "Si", "Si", "Si", "Si", "Si", "Si", "Si", "Si", "Si", "Si", "Si", "Si", "Ni", "Ni", "Ni", "Ni", "Ni", "Ni", "Ni", "Ni", "Ni", "Ni", "Ni", "Ni", "Ni", "Ni", "Ni", "Ni", "Si", "Si", "Si", "Si", "Si", "Si", "Si", "Si", "Ti", "Ti", "Ti", "Ti", "Ti", "Ti", "Ti", "Ti", "Ti", "Ti", "Ti", "Ti", "Ti", "Ti", "Ti", "N", "N", "N", "N", "N", "N", "N", "N", "N", "N", "N", "N", "N", "N", "N", "Ti", "Ti", "Ti", "Ti", "Ti", "Ti", "Ti", "Ti", "Ti", "Ti", "Ti", "Ti", "Ti", "Ti", "Ti", "N", "N", "N", "N", "N", "N", "N", "N", "N", "N", "N", "N", "N", "N", "N", "Ti", "Ti", "Ti", "Ti", "Ti", "Ti", "Ti", "Ti", "Ti", "Ti", "Ti", "Ti", "Ti", "Ti", "Ti", "N", "N", "N", "N", "N", "N", "N", "N", "N", "N", "N", "N", "N", "N", "N", "Ti", "Ti", "Ti", "Ti", "Ti", "Ti", "Ti", "Ti", "Ti", "Ti", "Ti", "Ti", "Ti", "Ti", "Ti", "N", "N", "N", "N", "N", "N", "N", "N", "N", "N", "N", "N", "N", "N", "N"], "positions_angstrom": [[-11.895, 2.811, 5.5], [-6.788, 2.811, 5.5], [-1.682, 2.811, 5.5], [-17.001, 2.811, 5.5], [-11.08, 6.049, 5.501], [-5.974, 6.049, 5.501], [-0.868, 6.049, 5.501], [-16.187, 6.049, 5.501], [-15.316, 1.52, 6.281], [-10.21, 1.52, 6.281], [-5.103, 1.52, 6.281], [-20.422, 1.52, 6.281], [-12.766, 4.756, 6.278], [-7.66, 4.756, 6.278], [-2.553, 4.756, 6.278], [-17.873, 4.756, 6.278], [-10.277, 4.122, 6.485], [-5.17, 4.122, 6.485], [-0.064, 4.122, 6.485], [-15.383, 4.122, 6.485], [-12.7, 0.884, 6.486], [-7.593, 0.884, 6.486], [-2.487, 0.884, 6.486], [-17.806, 0.884, 6.486], [-14.39, 6.051, 7.211], [-9.283, 6.051, 7.211], [-4.177, 6.051, 7.211], [-19.496, 6.051, 7.211], [-13.692, 2.815, 7.211], [-8.586, 2.815, 7.211], [-3.479, 2.815, 7.211], [-18.799, 2.815, 7.211], [-11.819, 4.282, 8.248], [-6.713, 4.282, 8.248], [-1.606, 4.282, 8.248], [-16.926, 4.282, 8.248], [-11.159, 1.044, 8.248], [-6.053, 1.044, 8.248], [-0.946, 1.044, 8.248], [-16.266, 1.044, 8.248], [-15.279, 2.973, 8.989], [-10.172, 2.973, 8.989], [-5.066, 2.973, 8.989], [-20.385, 2.973, 8.989], [-12.807, 6.211, 8.989], [-7.7, 6.211, 8.989], [-2.594, 6.211, 8.989], [-17.913, 6.211, 8.989], [-10.272, 5.667, 9.365], [-5.14, 5.653, 9.334], [-0.057, 5.645, 9.305], [-15.314, 5.635, 9.35], [-12.734, 2.432, 9.337], [-7.609, 2.423, 9.362], [-2.526, 2.412, 9.335], [-17.828, 2.427, 9.299], [-14.368, 1.105, 10.075], [-9.272, 1.112, 10.088], [-4.157, 1.084, 10.063], [-19.486, 1.096, 10.02], [-13.698, 4.304, 10.25], [-8.613, 4.345, 10.08], [-3.618, 4.269, 10.226], [-18.809, 4.348, 9.992], [-11.242, 2.68, 11.122], [-5.945, 2.53, 11.194], [-0.969, 2.547, 11.078], [-16.184, 2.695, 11.06], [-11.943, 5.928, 11.195], [-6.667, 5.749, 11.132], [-1.671, 5.68, 11.082], [-16.894, 5.835, 11.058], [-15.253, 4.647, 12.014], [-10.216, 4.565, 11.819], [-5.019, 4.345, 12.312], [-20.353, 4.483, 11.693], [-12.932, 1.487, 11.903], [-7.707, 1.274, 11.846], [-2.553, 1.137, 11.863], [-17.908, 1.293, 11.666], [-12.842, 4.118, 12.441], [-7.602, 3.854, 12.017], [-2.575, 3.749, 12.168], [-17.836, 3.863, 11.914], [-10.247, 0.663, 12.052], [-5.02, 0.457, 12.039], [-0.035, 0.584, 11.935], [-15.425, 0.811, 12.055], [-14.686, 2.729, 13.064], [-9.355, 2.642, 12.731], [-4.125, 2.198, 13.068], [-19.517, 2.583, 12.656], [-13.77, 6.3, 13.105], [-8.548, 5.805, 12.748], [-3.252, 5.739, 13.034], [-18.724, 5.807, 12.645], [-3.514, 3.722, 15.044], [-2.07, 1.103, 15.064], [-0.724, 4.896, 15.089], [-6.337, 2.374, 15.101], [-5.035, 6.244, 15.043], [-10.324, 3.564, 15.098], [-8.975, 0.999, 14.912], [-7.62, 4.911, 15.099], [-12.906, 2.232, 15.048], [-11.604, 6.104, 15.107], [-17.249, 3.596, 15.071], [-15.894, 0.91, 15.035], [-14.43, 4.764, 15.045], [-19.876, 2.296, 15.172], [-18.527, 6.19, 15.167], [-1.459, 3.004, 15.084], [-0.129, 0.383, 15.096], [-19.204, 4.243, 15.166], [-4.219, 1.767, 14.925], [-2.852, 5.652, 14.876], [-8.265, 2.967, 15.119], [-6.933, 0.412, 15.086], [-5.613, 4.313, 15.079], [-11.011, 1.59, 15.094], [-9.677, 5.504, 15.121], [-15.102, 2.848, 14.894], [-13.71, 0.251, 14.949], [-12.326, 4.168, 15.047], [-17.83, 1.624, 15.103], [-16.492, 5.485, 15.096], [-2.872, 5.581, 17.118], [-1.504, 2.973, 17.19], [-0.153, 0.375, 17.212], [-5.564, 4.285, 17.19], [-4.208, 1.706, 17.108], [-9.657, 5.538, 17.198], [-8.291, 2.939, 17.2], [-6.928, 0.374, 17.187], [-12.388, 4.196, 17.186], [-11.023, 1.629, 17.19], [-16.45, 5.511, 17.186], [-15.089, 2.905, 17.12], [-13.745, 0.305, 17.115], [-19.192, 4.241, 17.225], [-17.803, 1.635, 17.208], [-3.53, 3.636, 17.141], [-2.183, 1.035, 17.124], [-0.819, 4.912, 17.141], [-6.243, 2.329, 17.144], [-4.886, 6.232, 17.13], [-10.328, 3.572, 17.169], [-8.973, 1.002, 17.137], [-7.62, 4.906, 17.174], [-13.065, 2.252, 17.132], [-11.705, 6.15, 17.147], [-17.138, 3.574, 17.135], [-15.769, 0.974, 17.116], [-14.417, 4.847, 17.138], [-19.867, 2.305, 17.218], [-18.511, 6.178, 17.214], [-3.527, 3.594, 19.302], [-2.166, 1.004, 19.302], [-0.804, 4.889, 19.302], [-6.251, 2.299, 19.302], [-4.889, 6.184, 19.302], [-10.336, 3.594, 19.302], [-8.974, 1.004, 19.302], [-7.612, 4.889, 19.302], [-13.059, 2.299, 19.302], [-11.698, 6.184, 19.302], [-17.144, 3.594, 19.302], [-15.783, 1.004, 19.302], [-14.421, 4.889, 19.302], [-19.868, 2.299, 19.302], [-18.506, 6.184, 19.302], [-1.485, 2.947, 19.302], [-0.123, 0.357, 19.302], [-19.187, 4.242, 19.302], [-4.208, 1.652, 19.302], [-2.846, 5.537, 19.302], [-8.293, 2.947, 19.302], [-6.932, 0.357, 19.302], [-5.57, 4.242, 19.302], [-11.017, 1.652, 19.302], [-9.655, 5.537, 19.302], [-15.102, 2.947, 19.302], [-13.74, 0.357, 19.302], [-12.378, 4.242, 19.302], [-17.825, 1.652, 19.302], [-16.464, 5.537, 19.302], [-2.846, 5.537, 21.414], [-1.485, 2.947, 21.414], [-0.123, 0.357, 21.414], [-5.57, 4.242, 21.414], [-4.208, 1.652, 21.414], [-9.655, 5.537, 21.414], [-8.293, 2.947, 21.414], [-6.932, 0.357, 21.414], [-12.378, 4.242, 21.414], [-11.017, 1.652, 21.414], [-16.464, 5.537, 21.414], [-15.102, 2.947, 21.414], [-13.74, 0.357, 21.414], [-19.187, 4.242, 21.414], [-17.825, 1.652, 21.414], [-3.527, 3.594, 21.414], [-2.166, 1.004, 21.414], [-0.804, 4.889, 21.414], [-6.251, 2.299, 21.414], [-4.889, 6.184, 21.414], [-10.336, 3.594, 21.414], [-8.974, 1.004, 21.414], [-7.612, 4.889, 21.414], [-13.059, 2.299, 21.414], [-11.698, 6.184, 21.414], [-17.144, 3.594, 21.414], [-15.783, 1.004, 21.414], [-14.421, 4.889, 21.414], [-19.868, 2.299, 21.414], [-18.506, 6.184, 21.414]]}, "structure_relaxed_by_DFT": {"cell_angstrom": [[0.0, 6.475, 0.0], [-20.426, 0.0, 0.0], [0.0, 0.0, 26.914]], "elements": ["Si", "Si", "Si", "Si", "Si", "Si", "Si", "Si", "Ni", "Ni", "Ni", "Ni", "Ni", "Ni", "Ni", "Ni", "Ni", "Ni", "Ni", "Ni", "Ni", "Ni", "Ni", "Ni", "Si", "Si", "Si", "Si", "Si", "Si", "Si", "Si", "Si", "Si", "Si", "Si", "Si", "Si", "Si", "Si", "Ni", "Ni", "Ni", "Ni", "Ni", "Ni", "Ni", "Ni", "Ni", "Ni", "Ni", "Ni", "Ni", "Ni", "Ni", "Ni", "Si", "Si", "Si", "Si", "Si", "Si", "Si", "Si", "Si", "Si", "Si", "Si", "Si", "Si", "Si", "Si", "Ni", "Ni", "Ni", "Ni", "Ni", "Ni", "Ni", "Ni", "Ni", "Ni", "Ni", "Ni", "Ni", "Ni", "Ni", "Ni", "Si", "Si", "Si", "Si", "Si", "Si", "Si", "Si", "Ti", "Ti", "Ti", "Ti", "Ti", "Ti", "Ti", "Ti", "Ti", "Ti", "Ti", "Ti", "Ti", "Ti", "Ti", "N", "N", "N", "N", "N", "N", "N", "N", "N", "N", "N", "N", "N", "N", "N", "Ti", "Ti", "Ti", "Ti", "Ti", "Ti", "Ti", "Ti", "Ti", "Ti", "Ti", "Ti", "Ti", "Ti", "Ti", "N", "N", "N", "N", "N", "N", "N", "N", "N", "N", "N", "N", "N", "N", "N", "Ti", "Ti", "Ti", "Ti", "Ti", "Ti", "Ti", "Ti", "Ti", "Ti", "Ti", "Ti", "Ti", "Ti", "Ti", "N", "N", "N", "N", "N", "N", "N", "N", "N", "N", "N", "N", "N", "N", "N", "Ti", "Ti", "Ti", "Ti", "Ti", "Ti", "Ti", "Ti", "Ti", "Ti", "Ti", "Ti", "Ti", "Ti", "Ti", "N", "N", "N", "N", "N", "N", "N", "N", "N", "N", "N", "N", "N", "N", "N"], "positions_angstrom": [[-11.895, 2.811, 5.5], [-6.788, 2.811, 5.5], [-1.682, 2.811, 5.5], [-17.001, 2.811, 5.5], [-11.08, 6.049, 5.501], [-5.974, 6.049, 5.501], [-0.868, 6.049, 5.501], [-16.187, 6.049, 5.501], [-15.316, 1.52, 6.281], [-10.21, 1.52, 6.281], [-5.103, 1.52, 6.281], [-20.422, 1.52, 6.281], [-12.766, 4.756, 6.278], [-7.66, 4.756, 6.278], [-2.553, 4.756, 6.278], [-17.873, 4.756, 6.278], [-10.277, 4.122, 6.485], [-5.17, 4.122, 6.485], [-0.064, 4.122, 6.485], [-15.383, 4.122, 6.485], [-12.7, 0.884, 6.486], [-7.593, 0.884, 6.486], [-2.487, 0.884, 6.486], [-17.806, 0.884, 6.486], [-14.39, 6.051, 7.211], [-9.283, 6.051, 7.211], [-4.177, 6.051, 7.211], [-19.496, 6.051, 7.211], [-13.692, 2.815, 7.211], [-8.586, 2.815, 7.211], [-3.479, 2.815, 7.211], [-18.799, 2.815, 7.211], [-11.819, 4.282, 8.248], [-6.713, 4.282, 8.248], [-1.606, 4.282, 8.248], [-16.926, 4.282, 8.248], [-11.159, 1.044, 8.248], [-6.053, 1.044, 8.248], [-0.946, 1.044, 8.248], [-16.266, 1.044, 8.248], [-15.279, 2.973, 8.989], [-10.172, 2.973, 8.989], [-5.066, 2.973, 8.989], [-20.385, 2.973, 8.989], [-12.807, 6.211, 8.989], [-7.7, 6.211, 8.989], [-2.594, 6.211, 8.989], [-17.913, 6.211, 8.989], [-10.276, 5.656, 9.349], [-5.142, 5.636, 9.312], [-0.054, 5.635, 9.3], [-15.317, 5.622, 9.317], [-12.734, 2.418, 9.329], [-7.605, 2.413, 9.343], [-2.526, 2.394, 9.324], [-17.823, 2.42, 9.299], [-14.369, 1.095, 10.079], [-9.266, 1.103, 10.074], [-4.169, 1.069, 10.063], [-19.484, 1.093, 10.028], [-13.692, 4.32, 10.203], [-8.607, 4.34, 10.07], [-3.586, 4.277, 10.183], [-18.808, 4.338, 10.024], [-11.239, 2.659, 11.133], [-5.944, 2.525, 11.214], [-0.969, 2.555, 11.09], [-16.186, 2.669, 11.059], [-11.942, 5.912, 11.218], [-6.666, 5.749, 11.126], [-1.663, 5.702, 11.095], [-16.879, 5.834, 11.051], [-15.238, 4.63, 11.992], [-10.21, 4.541, 11.832], [-5.016, 4.364, 12.216], [-20.365, 4.493, 11.729], [-12.912, 1.453, 11.923], [-7.706, 1.271, 11.843], [-2.556, 1.147, 11.865], [-17.906, 1.282, 11.678], [-12.832, 4.064, 12.354], [-7.602, 3.855, 12.024], [-2.586, 3.766, 12.149], [-17.798, 3.873, 11.955], [-10.234, 0.642, 12.043], [-5.04, 0.478, 12.055], [-0.02, 0.612, 11.971], [-15.418, 0.794, 12.062], [-14.655, 2.705, 13.001], [-9.342, 2.624, 12.706], [-4.123, 2.235, 13.036], [-19.493, 2.612, 12.637], [-13.764, 6.236, 13.058], [-8.538, 5.8, 12.722], [-3.277, 5.753, 12.976], [-18.72, 5.79, 12.615], [-3.491, 3.715, 15.008], [-2.056, 1.086, 14.98], [-0.702, 4.88, 14.984], [-6.345, 2.377, 14.969], [-5.036, 6.227, 14.973], [-10.301, 3.556, 15.004], [-8.984, 1.005, 14.867], [-7.638, 4.917, 15.003], [-12.9, 2.257, 14.99], [-11.597, 6.098, 14.988], [-17.275, 3.61, 14.939], [-15.902, 0.935, 14.94], [-14.478, 4.781, 15.011], [-19.869, 2.292, 15.095], [-18.526, 6.187, 15.096], [-1.457, 2.993, 15.032], [-0.132, 0.372, 15.051], [-19.204, 4.242, 15.095], [-4.196, 1.752, 14.868], [-2.862, 5.655, 14.783], [-8.271, 2.971, 15.082], [-6.927, 0.406, 15.028], [-5.601, 4.306, 15.015], [-11.025, 1.6, 15.041], [-9.672, 5.497, 15.072], [-15.093, 2.849, 14.804], [-13.727, 0.267, 14.888], [-12.334, 4.174, 15.007], [-17.833, 1.629, 15.047], [-16.487, 5.491, 15.041], [-2.872, 5.578, 16.989], [-1.503, 2.979, 17.122], [-0.154, 0.369, 17.146], [-5.572, 4.275, 17.113], [-4.205, 1.704, 16.996], [-9.644, 5.534, 17.115], [-8.296, 2.948, 17.115], [-6.931, 0.38, 17.109], [-12.378, 4.209, 17.113], [-11.012, 1.624, 17.118], [-16.45, 5.509, 17.119], [-15.093, 2.911, 16.992], [-13.747, 0.313, 16.997], [-19.187, 4.239, 17.14], [-17.797, 1.646, 17.141], [-3.531, 3.631, 17.091], [-2.176, 1.034, 17.061], [-0.814, 4.909, 17.069], [-6.247, 2.326, 17.057], [-4.892, 6.229, 17.067], [-10.332, 3.576, 17.1], [-8.974, 1.003, 17.076], [-7.614, 4.907, 17.108], [-13.06, 2.259, 17.07], [-11.7, 6.156, 17.065], [-17.142, 3.578, 17.06], [-15.774, 0.978, 17.05], [-14.419, 4.858, 17.088], [-19.869, 2.304, 17.151], [-18.508, 6.18, 17.144], [-3.528, 3.595, 19.23], [-2.167, 1.005, 19.23], [-0.805, 4.89, 19.23], [-6.252, 2.3, 19.23], [-4.89, 6.185, 19.23], [-10.337, 3.595, 19.23], [-8.975, 1.005, 19.23], [-7.614, 4.89, 19.23], [-13.06, 2.3, 19.23], [-11.699, 6.185, 19.23], [-17.146, 3.595, 19.23], [-15.784, 1.005, 19.23], [-14.422, 4.89, 19.23], [-19.869, 2.3, 19.23], [-18.507, 6.185, 19.23], [-1.486, 2.948, 19.231], [-0.124, 0.358, 19.231], [-19.188, 4.243, 19.231], [-4.209, 1.653, 19.231], [-2.848, 5.538, 19.231], [-8.294, 2.948, 19.231], [-6.933, 0.358, 19.231], [-5.571, 4.243, 19.231], [-11.018, 1.653, 19.231], [-9.656, 5.538, 19.231], [-15.103, 2.948, 19.231], [-13.741, 0.358, 19.231], [-12.38, 4.243, 19.231], [-17.826, 1.653, 19.231], [-16.465, 5.538, 19.231], [-2.848, 5.538, 21.343], [-1.486, 2.948, 21.343], [-0.124, 0.358, 21.343], [-5.571, 4.243, 21.343], [-4.209, 1.653, 21.343], [-9.656, 5.538, 21.343], [-8.294, 2.948, 21.343], [-6.933, 0.358, 21.343], [-12.38, 4.243, 21.343], [-11.018, 1.653, 21.343], [-16.465, 5.538, 21.343], [-15.103, 2.948, 21.343], [-13.741, 0.358, 21.343], [-19.188, 4.243, 21.343], [-17.826, 1.653, 21.343], [-3.528, 3.595, 21.343], [-2.167, 1.005, 21.343], [-0.805, 4.89, 21.343], [-6.252, 2.3, 21.343], [-4.89, 6.185, 21.343], [-10.337, 3.595, 21.343], [-8.975, 1.005, 21.343], [-7.614, 4.89, 21.343], [-13.06, 2.3, 21.343], [-11.699, 6.185, 21.343], [-17.146, 3.595, 21.343], [-15.784, 1.005, 21.343], [-14.422, 4.89, 21.343], [-19.869, 2.3, 21.343], [-18.507, 6.185, 21.343]]}, "notes_on_the_results": {"warnings": ["The ceramic's top, from which the height is taken, is at its highest Si, and 0.23 Å above the bare face's. Of the atoms in its outer 1 Å, 4 of 8 Si have risen by 0.15 to 0.23 Å, 3 of 16 Ni have risen by 0.16 to 0.38 Å, 4 of 8 Si have sunk by 0.11 to 0.21 Å and 2 of 16 Ni have sunk by 0.11 to 0.16 Å. The rest have kept their heights within 0.1 Å."]}, "run_times": ["search of a film's placings with PET-MAD (216 atoms): 171 s on 16 vCPUs (AMD EPYC).", "r²SCAN+rVV10 relaxation of a slab, 5 runs (96 to 216 atoms): 83 to 599 s each on 16 vCPUs (AMD EPYC)."]}